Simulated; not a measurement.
{"formula": "Mn(O2)F4", "space_group": "P-1", "property": "relaxed structure and formation energy", "method": {"name": "r²SCAN+rVV10", "program": "dft", "known_error": "On crystals of molecules or chains in our tests, it missed measured formation enthalpies by 0.07 eV per atom and volumes by 3% on average; but in 131 F-rich crystals, r²SCAN+rVV10, mostly without a U, made every volume smaller than the measured one, by 6% on average. Its competing phases and elements may have used any of our builds. Put on one zero, their energies agreed within 0.13 meV per atom in nine of ten, but about one magnetic run in fifty ended in another state."}, "notes": ["The hull is built from a list of measured and predicted phases of these elements, in the same method. Most of those were relaxed by a learned potential and then loosely by DFT, which in a few left the potential's cell as it was.", "In our tests the cohesive energies of 22 transition metals missed by 0.4 eV per atom on average, and a compound carries its elements' errors in proportion.", "The states at the Fermi level are averaged over about 0.1 eV.", "A label such as F1 counts that element's sites, in the structure's order.", "Our list of phases has no other structure of this formula, so none was compared.", "A non-collinear magnetic order, of which none was calculated, may be lower.", "r²SCAN+rVV10 can give a metal moments that are too large, or that the real one lacks, and can choose the wrong order."], "caution": "Some of these results are doubtful; see the notes after them.", "structure": {"cell": {"a": 2.995, "b": 4.758, "c": 6.692, "alpha": 78.98, "beta": 87.16, "gamma": 69.77}, "sites": [["Mn", "1a", 0, 0, 0], ["O", "2i", 0.1639, 0.4347, 0.4544], ["F", "2i", 0.0623, 0.9374, 0.7495], ["F", "2i", 0.3612, 0.2679, 0.937]], "relaxed_in": "r²SCAN+rVV10", "before_relaxation": {"source": "a calculated one from the Alexandria database", "space_group": "P-1", "cell": {"a": 3.108, "b": 5.031, "c": 6.606, "alpha": 85.05, "beta": 87.34, "gamma": 72.14}, "sites": [["Mn", "1a", 0, 0, 0], ["O", "2i", 0.1661, 0.4316, 0.4574], ["F", "2i", 0.0522, 0.9477, 0.733], ["F", "2i", 0.3783, 0.2524, 0.9587]]}}, "values": {"formation_energy_eV_per_atom": -1.807, "energy_above_hull_meV_per_atom": 77, "cohesive_energy_eV_per_atom": 3.62, "band_gap_eV": 0.0, "states_at_fermi_level_per_eV_per_atom": 0.32, "unenhanced_sommerfeld_coefficient_mJ_per_K2_per_mol_of_atoms": 0.75, "density_g_per_cm3": 3.08, "volume_Å3_per_atom": 12.55, "magnetic_order": "ferromagnetic", "kind_of_order_is_decided_in_this_method": false, "net_moment_μB_per_formula_unit": 5.0, "dimensions_of_bonding": 1, "is_polar": false, "nearest_neighbours_Å": {"O–O": 1.18, "Mn–F": 1.75}, "neighbours": {"Mn": "6 F (2 at 1.75, 2 at 1.91 and 2 at 1.92 Å) [MnF₆ octahedron, angles 77 to 103°]", "O": "1 O at 1.18 Å", "F1": "1 Mn at 1.75 Å", "F2": "2 Mn at 1.91 and 1.92 Å (103° apart)"}, "shortest_distances_of_other_pairs_Å": {"Mn–Mn": 3.0}, "lowest_mixture_of_other_formulas": [{"formula": "MnF4", "space_group": "I4_1/a", "share_of_atoms": 0.714, "formation_energy_eV_per_atom": -2.61, "structure_is_from": "the Materials Project"}, {"formula": "O2", "space_group": "C2/m", "share_of_atoms": 0.286, "formation_energy_eV_per_atom": -0.068, "structure_is_from": "the Materials Project"}], "energy_above_that_mixture_meV_per_atom": 77}, "notes_on_the_results": {"notes": ["DFT reaches this structure both by itself and after a learned potential has taken the relaxation's first steps. No distortion of lower symmetry was looked for, except any that an order of spins or orbitals brings, so the crystal may be unstable against one.", "Through its 6 F, Mn shares edges with 2 Mn. That count leaves out O.", "The strongest bonds, judged by their lengths, form chains and separate O₂ groups, and the shortest contact between those is O–O at 2.44 Å. That joins two of one kind of part, and not parts of different kinds.", "The formation energy is relative to antiferromagnetic δ-Mn (lower in r²SCAN+rVV10 than its usual form), O₂ molecules and F₂ molecules.", "The magnetic order is undecided, since the lowest states are too close to rank with confidence.", "The crystal's O₂ or O₃ groups have unpaired electrons, which r²SCAN+rVV10 spreads into a band. The superoxides of K, Rb and Cs are really insulators (Kováčik et al., 2012, arXiv:1206.1423), and this crystal may well be one too."]}, "run_times": {"relaxation_and_ground_state": ["The learned potential PET-OMat, first guess at the structure, which DFT may not use (7 atoms): 13 s on 4 vCPUs (AMD EPYC).", "r²SCAN+rVV10 single point, 3 runs (7 atoms): from 12 s to 22 s (both of those: 96 k-points, spin-polarised) on 4 vCPUs (AMD EPYC), summing to 51 s.", "r²SCAN+rVV10 single point, 30 runs (spin-polarised, light settings): from 6 s (7 atoms, 324 k-points) to 25 s (28 atoms, 96 k-points) on 16 vCPUs (AMD EPYC), summing to 5.6 min.", "r²SCAN+rVV10 relaxation, 11 runs (spin-polarised): from 8 s (7 atoms, 180 k-points, 2 steps) to 81 s (14 atoms, 240 k-points, 14 steps) on 16 vCPUs (AMD EPYC), summing to 7.2 min.", "r²SCAN+rVV10 single point with band energies, 3 runs (7 atoms, 1,152 k-points, spin-polarised): from 20 s (bands at 44 k-points) to 31 s (bands at 633 k-points) on 16 vCPUs (AMD EPYC), summing to 81 s.", "Together these used 3.8 vCPU-hours."]}}